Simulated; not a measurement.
{"formula": "YCo2GeC", "space_group": "Cmcm", "property": "plasma frequency and Fermi velocity", "method": {"name": "r²SCAN", "program": "The DFT code and BoltzTraP2 26.3.1", "known_error": "In our tests on 28 metals, its plasma frequencies missed the measured ones by 13% in the median and were mostly too high, most of all in the magnets Fe and FeSn, at 1.7 and 2.6 times the measured."}, "notes": ["BoltzTraP2 interpolated the bands from 150 irreducible k-points. The sums over the Fermi surface are at 300 K, without spin–orbit coupling. The plasma frequency is Drude's, unscreened. All electrons are taken to have one mean free path λ, which isn't calculated. Correlations that make electrons heavier are left out.", "These are the figures of the magnetic order that is given, and can change much with that order."], "caution": "The crystal's structure or ground state is in some doubt; see the notes after the results.", "values": {"plasma_frequency_eV": 2.9, "rms_fermi_velocity_1e5_m_per_s": 3.74, "resistivity_times_mean_free_path_1e-16_ohm_m2": 23.2, "lowest_plasma_frequency_eV": 2.85, "highest_plasma_frequency_eV": 2.97, "resistivity_times_mean_free_path_along_best_axis_1e-16_ohm_m2": 22.8, "resistivity_times_mean_free_path_along_worst_axis_1e-16_ohm_m2": 23.9}, "structure": {"cell": {"a": 3.754, "b": 10.574, "c": 6.797}, "sites": [["Y", "4c", 0, 0.4492, 0.25], ["Co", "8f", 0, 0.1603, 0.0564], ["Ge", "4c", 0, 0.729, 0.25], ["C", "4a", 0, 0, 0]], "relaxed_in": "r²SCAN", "starting_structure": "a calculated one from the Alexandria database"}, "ground_state": {"method": "r²SCAN", "program": "dft", "energy_above_hull_meV_per_atom": 0, "magnetic_order": "antiferromagnetic"}, "notes_on_the_results": {"notes": ["The plasma frequency is 2.97 eV along b, 2.89 along a and 2.85 along c, with a root mean square of 2.90. On their own k-mesh, these sums have 0.31 states per eV and atom at the Fermi level.", "The resistivity times λ is 22.8 × 10⁻¹⁶ Ω m² along b, 23.0 along a and 23.9 along c, with a harmonic mean of 23.2.", "The remaining notes are on the crystal's structure and ground state.", "DFT often gives a metal weak moments that the real one lacks, so this one's may not be real."]}, "run_times": {"this_property": ["r²SCAN single point with band energies, 3 runs (20 atoms, 400 k-points, spin-polarised): from 55 s (bands at 60 k-points) to 81 s (bands at 320 k-points) on 16 vCPUs (AMD EPYC), summing to 3.3 min.", "BoltzTraP2, band interpolation and Boltzmann transport, 2 runs (20 atoms, 18 bands): 3 s (60 irreducible k-points) and 3 s (150 irreducible k-points) on 4 vCPUs (Intel Xeon).", "Together these used 53 vCPU-minutes."]}}